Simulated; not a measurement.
{"formula": "CaSn3S4", "space_group": "Pm", "property": "dielectric response", "method": {"name": "r²SCAN perturbation theory for the field, and r²SCAN+rVV10 finite displacements for the vibrations, at 0 K", "program": "dft", "known_error": "In our tests against measurements, in r²SCAN, electronic permittivities of main-group and closed-shell compounds were typically 4% too high (65 crystals), and static ones over 40 were from 6 to 130% too high, the largest worst (8, mostly measured at room temperature)."}, "notes": ["In our tests on crystals that have gaps under 1.5 eV and no Pb or Bi, the electronic permittivity was up to 40% off.", "The indices and the reflectance, at normal incidence, hold well below the gap and above the vibrations, and the polarisability is by Clausius and Mossotti's relation. A single permittivity is a mean over directions, and the single index and the reflectance follow from the mean electronic permittivity. The principal indices are listed lowest first, and the birefringence is their spread.", "Tensors have x along a and y in the plane of a and b, and a Born tensor is that of the atom at its site's listed position, with a row for each direction of the field. An element's sites are numbered in the structure's order.", "The listed frequencies are harmonic, at Γ and transverse, with each degenerate set given once. Stability away from Γ wasn't calculated.", "The static permittivity is for a cell that keeps its shape, so it leaves out any part from a piezoelectric strain.", "The values leave out spin–orbit coupling."], "caution": "Some of these results are doubtful; see the notes after them.", "values": {"static_permittivity": 42.6, "electronic_permittivity": 13.4, "ionic_permittivity": 29.2, "refractive_index": 3.67, "principal_refractive_indices": [3.462, 3.686, 3.838], "birefringence": 0.376, "reflectance_below_the_gap": 0.326, "electronic_polarisability_Å3_per_formula_unit": 37.0, "static_permittivity_tensor": [[36.1, 0, -9.7], [0, 50.7, 0], [-9.7, 0, 41.1]], "electronic_permittivity_tensor": [[13.5, 0, 0.3], [0, 14.7, 0], [0.3, 0, 12.0]], "born_charges_e": [{"site": "Ca", "mean": 2.62, "tensor": [[2.4, 0, 0.29], [0, 2.26, 0], [0.05, 0, 3.19]]}, {"site": "Sn1", "mean": 3.93, "tensor": [[3.63, 0, -0.66], [0, 4.73, 0], [0.32, 0, 3.44]]}, {"site": "Sn2", "mean": 3.64, "tensor": [[3.55, 0, -0.25], [0, 4.44, 0], [-0.73, 0, 2.93]]}, {"site": "Sn3", "mean": 4.0, "tensor": [[3.87, 0, 0.58], [0, 4.26, 0], [0.02, 0, 3.87]]}, {"site": "S1", "mean": -3.93, "tensor": [[-4.33, 0, 0.24], [0, -4.63, 0], [0.35, 0, -2.83]]}, {"site": "S2", "mean": -3.63, "tensor": [[-3.7, 0, 0.12], [0, -4.58, 0], [0.28, 0, -2.6]]}, {"site": "S3", "mean": -2.86, "tensor": [[-2.24, 0, 0.25], [0, -2.12, 0], [0.32, 0, -4.23]]}, {"site": "S4", "mean": -3.77, "tensor": [[-3.17, 0, -0.57], [0, -4.35, 0], [-0.6, 0, -3.78]]}], "infrared_active_frequencies_cm-1": [37, 39, 51, 56, 72, 81, 86, 93, 125, 137, 155, 159, 186, 192, 195, 200, 203, 210, 216, 236, 282], "permittivity_that_each_adds": [0.02, 0.1, 5.59, 0.2, 1.0, 0.12, 0.13, 0.51, 7.61, 1.1, 3.37, 3.64, 0.09, 0.34, 1.97, 1.83, 0.33, 1.11, 0.08, 0.08, 0.01], "other_optical_frequencies_cm-1": [], "highest_polar_longitudinal_frequency_cm-1": 286}, "structure": {"cell": {"a": 4.204, "b": 4.015, "c": 11.444, "beta": 95.91}, "sites": [["Ca", "1a", 0, 0, 0], ["Sn", "1a", 0.1316, 0, 0.5137], ["Sn", "1b", 0.4754, 0.5, 0.745], ["Sn", "1b", 0.6082, 0.5, 0.2507], ["S", "1a", 0.1772, 0, 0.2558], ["S", "1a", 0.8878, 0, 0.7561], ["S", "1b", 0.4915, 0.5, 0.9761], ["S", "1b", 0.7225, 0.5, 0.4786]], "relaxed_in": "r²SCAN+rVV10", "starting_structure": "a calculated one from the Open Quantum Materials Database"}, "ground_state": {"method": "r²SCAN+rVV10", "program": "dft", "energy_above_hull_meV_per_atom": 56, "magnetic_order": "none"}, "notes_on_the_results": {"notes": ["Light that passes straight through the layers has indices of 3.677 and 3.838, which differ by 0.161. The least direct gap is only 0.71 eV in r²SCAN+rVV10, whose gaps are usually too narrow, so the electronic permittivity and the figures that grow with it may be too large. In our tests r²SCAN's ε∞ was 7% above measurement in GaAs, but 29% in Cu₂O, whose band edge has d states.", "For a field straight across the layers the static permittivity is 41.1. Of the 29.2 that the ions add to the mean permittivity, 7.61 comes from the vibration at 125 cm⁻¹ (kinetic energy 81% S and 19% Sn), 5.59 from that at 51 cm⁻¹ (85% Sn and 14% S) and 3.64 from that at 159 cm⁻¹ (84% S and 12% Sn). The polar vibrations' mean frequency, weighted by what each adds and taken over inverse squares, is 91 cm⁻¹.", "The lowest optical vibration's kinetic energy is 68% Sn and 23% S, and the highest one's 82% S and 12% Sn.", "The remaining notes are on the crystal's structure and ground state.", "At its size, the gap in r²SCAN+rVV10 is typically 20 to 40% too narrow, by our tests, and can be under half the real one."]}, "run_times": {"this_property": ["r²SCAN+rVV10 finite-difference Γ-point phonons with their ground state (8 atoms, 196 k-points): 97 s on 16 vCPUs (AMD EPYC).", "r²SCAN DFPT permittivity and Born charges with their ground state (8 atoms, 196 k-points, 432-point k-mesh for the density and further k-points of its own for the field's response): 2.8 min on 16 vCPUs (AMD EPYC).", "Together these used 70 vCPU-minutes."]}}